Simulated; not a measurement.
{"formula": "ErPaN2Se", "space_group": "I4mm", "property": "band gap", "method": {"name": "HSE06, without phonons or spin–orbit coupling, but for the values that name the coupling", "program": "our DFT code", "known_error": "In our three tests on gaps that end in an empty f level, HSE06 without spin–orbit coupling lay 0 to 1.1 eV above the measured optical gap."}, "notes": ["Real 4f levels can lie within the gap, and absorb light below it.", "Coordinates of k are in the reciprocal axes of the conventional cell.", "The remaining notes are on the crystal's structure and ground state.", "Few compounds of Pa have been made, so a missing competing phase is likelier than usual.", "Er is calculated as trivalent, with its 4f electrons held in the core, so their moment and levels are left out. Its PAW file is pslibrary's, regenerated with an added f projector that was set by agreement with VASP.", "The ground state's values with spin–orbit coupling are our DFT code's without it, plus the changes that VASP finds in r²SCAN, since our DFT code can't add it with our PAW files that hold 4f electrons in the core."], "caution": "The crystal's structure or ground state is in some doubt; see the notes after the results.", "structure": {"cell": {"a": 3.873, "c": 12.063}, "sites": [["Er", "2a", 0, 0, 0], ["Pa", "2a", 0, 0, 0.3213], ["N", "4b", 0, 0.5, 0.4029], ["Se", "2a", 0, 0, 0.6578]], "relaxed_in": "r²SCAN", "starting_structure": "a calculated one from the Alexandria database"}, "values": {"band_gap_eV": 2.56, "gap_type": "indirect", "valence_top_at": "Γ", "conduction_bottom_at": "zone-boundary point k = (0, 0, 1)", "least_direct_gap_eV": 2.67, "least_direct_gap_at": "Γ", "band_gap_with_spin_orbit_eV": 2.3, "least_direct_gap_with_spin_orbit_eV": 2.38}, "ground_state": {"method": "r²SCAN", "program": "our DFT code", "energy_above_hull_meV_per_atom": 0, "band_gap_eV": 1.91, "band_gap_with_spin_orbit_eV": 1.65, "magnetic_order_without_4f_moments": "none"}, "notes_on_the_results": {"notes": ["The gap with spin–orbit coupling is HSE06's, less the 0.26 eV that the coupling takes from the gap in VASP's r²SCAN on this structure. That is only an estimate, and may be too wide, since VASP's band edges weren't searched for. The least direct gap with it is estimated in the same way. The coupling can't be added in our DFT code, since our PAW files with 4f electrons in the core are only scalar-relativistic.", "The remaining notes are on the crystal's structure and ground state.", "The ground state's band edges weren't searched for again with spin–orbit coupling, so its gap with that may be too wide."]}, "run_times": {"this_property": ["Our DFT code, HSE06 single point with band energies (5 atoms, 147 k-points, bands at 5 k-points): 52 s on 16 vCPUs (Intel Xeon)."]}}